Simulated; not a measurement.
{"formula": "V4Mo2C3As3", "space_group": "C2/c", "property": "Bader charges", "method": {"name": "r²SCAN, with Bader's analysis of the density", "program": "our DFT code", "known_error": "In our tests on over 100 crystals, our DFT code's and VASP's mean charges of an element differed by 0.01 e in the median, and by about 0.3 e at most, in perchlorates, where our DFT code's match a calculation with all the electrons."}, "notes": ["A Bader charge is not an oxidation state: in a salt it's usually smaller, and in an alloy it also counts how the atoms share the space.", "Our own script averages the atoms' charges, and gives any maximum of the density on a bond between two like atoms of a non-metal or metalloid to those atoms.", "Electrons between the atoms, as in an electride, count as an atom's unless the density has a maximum there."], "values": {"mean_charges_e": {"V": 1.36, "Mo": 1.11, "C": -1.67, "As": -0.88}, "mean_basin_volumes_Å3": {"V": 8.7, "Mo": 12.5, "C": 10.8, "As": 18.6}}, "structure": {"cell": {"a": 9.438, "b": 5.452, "c": 11.907, "beta": 105.29}, "sites": [["V", "8f", 0.1131, 0.0866, 0.0902], ["V", "8f", 0.2215, 0.0815, 0.4098], ["Mo", "8f", 0.0508, 0.4182, 0.9077], ["C", "4c", 0.25, 0.25, 0], ["C", "8f", 0.0872, 0.2389, 0.5], ["As", "4e", 0, 0.9281, 0.25], ["As", "8f", 0.1727, 0.4108, 0.2505]], "relaxed_in": "r²SCAN", "starting_structure": "a calculated one from the Open Quantum Materials Database"}, "ground_state": {"method": "r²SCAN", "program": "our DFT code", "energy_above_hull_meV_per_atom": 73, "magnetic_order": "none"}, "run_times": {"this_property": ["Our DFT code, r²SCAN single point with Bader charges (24 atoms, 288 k-points): 61 s on 16 vCPUs (Intel Xeon)."]}}